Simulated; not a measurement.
{"formula": "Rh4AuIn5", "space_group": "P4/mmm", "property": "plasma frequency and Fermi velocity", "method": {"name": "r²SCAN", "program": "The DFT code and BoltzTraP2 26.3.1", "known_error": "In our tests on 28 metals, its plasma frequencies missed the measured ones by 13% in the median and were mostly too high, most of all in the magnets Fe and FeSn, at 1.7 and 2.6 times the measured."}, "notes": ["BoltzTraP2 interpolated the bands from 330 irreducible k-points. The sums over the Fermi surface are at 300 K, without spin–orbit coupling. The plasma frequency is Drude's, unscreened. All electrons are taken to have one mean free path λ, which isn't calculated. Correlations that make electrons heavier are left out."], "structure": {"cell": {"a": 3.154, "c": 17.194}, "sites": [["Rh", "2g", 0, 0, 0.2108], ["Rh", "2g", 0, 0, 0.4043], ["Au", "1a", 0, 0, 0], ["In", "1d", 0.5, 0.5, 0.5], ["In", "2h", 0.5, 0.5, 0.1144], ["In", "2h", 0.5, 0.5, 0.3075]], "relaxed_in": "r²SCAN", "starting_structure": "a calculated one from the Alexandria database"}, "values": {"plasma_frequency_eV": 4.82, "rms_fermi_velocity_1e5_m_per_s": 6.61, "resistivity_times_mean_free_path_1e-16_ohm_m2": 15.4, "lowest_plasma_frequency_eV": 4.66, "highest_plasma_frequency_eV": 5.14, "resistivity_times_mean_free_path_along_best_axis_1e-16_ohm_m2": 12.9, "resistivity_times_mean_free_path_along_worst_axis_1e-16_ohm_m2": 17.1}, "ground_state": {"method": "r²SCAN", "program": "dft", "energy_above_hull_meV_per_atom": 39, "magnetic_order": "none"}, "notes_on_the_results": {"notes": ["The plasma frequency is 4.66 eV in the ab plane and 5.14 along c, with a root mean square of 4.82. On their own k-mesh, these sums have 0.35 states per eV and atom at the Fermi level.", "The resistivity times λ is 17.1 × 10⁻¹⁶ Ω m² in the ab plane and 12.9 along c, with a harmonic mean of 15.4."]}, "run_times": {"this_property": ["r²SCAN single point with band energies (10 atoms, 324 k-points, bands at 63 k-points): 20 s on 4 vCPUs (AMD EPYC).", "r²SCAN single point with band energies, 4 runs (10 atoms, 324 k-points): from 10 s (bands at 330 k-points) to 21 s (bands at 320 k-points) on 16 vCPUs, summing to 65 s.", "BoltzTraP2, band interpolation and Boltzmann transport, 3 runs (10 atoms): from 11 s (10 bands, 63 irreducible k-points) to 14 s (12 bands, 144 irreducible k-points) on 4 vCPUs (AMD EPYC), summing to 37 s.", "Together these used 21 vCPU-minutes."]}}